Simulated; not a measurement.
{"material": "amorphous SiO₂/largely crystalline HfO₂ with an oxide layer of 50% Gd and 50% La", "family": "dipole layers between amorphous silica and largely crystalline hafnia", "design": {"dopant": "La", "codopant": "Gd", "share": 50}, "added_cations_1e14_per_cm2": {"Gd": 3.63, "La": 3.63}, "method": "Learned potentials made this structure. NEP89 quenched the two films, and PET-MAD relaxed them, and then, with every mass set to 25 u, melted the middle of the stack at 5000 K, held it at 3200 K for 4.5 ps, cooled it to 1400 K in 9 ps and then to 100 K, and relaxed it. r²SCAN in VASP at 420 eV (PAW, Γ point, dipole correction) then relaxed it for up to 12 steps, towards 0.12 eV/Å. Atoms tagged 0 stayed where the potentials put them, and those tagged 2 moved as one body. A threshold shift is the vacuum step of a blank, which is the same stack with a layer of HfO₂, less this stack's. The learned potential is poor for open 4f shells, so it melted Y in place of Gd, and only the DFT relaxation tells the two apart. There Gd is trivalent, with its 4f electrons held in the core, so their levels are left out of the gap. Our DFT code has no PAW file of Eu, Gd or Yb with 4f in the core, so VASP calculated these cells. The undoped ones are our DFT code's.", "check_against_measurements": "This method missed its check: for six elements, differences between mean shifts were 0.32 V off, where 0.25 was allowed and predicting no change gives 0.44. That supports a large change's direction, and not its size. The other quantities are unchecked. Measured with Gd alone, in other stacks: about −0.35 V from a cap of unknown dose, though +0.11 V without the gate's silicon overlayer (Caraveo-Frescas et al., Applied Physics Letters, 2012).", "limits": "There is no silicon channel, gate metal or fixed charge, and the layer was put at the interface by hand. The potentials have no explicit long-range electrostatics. PET-MAD's energies favour large dipoles more than r²SCAN's do, so it probably exaggerates differences between layers. The slab's free faces can set its gap. The melt's height is fixed by an assumed volume for each oxide, which the added thickness mostly repeats.", "note": "This is one small glass. Its step scatters from glass to glass by 0.6 to 1.2 V, depending on the layer, so only the mean of many is a prediction. A state's shares are of its weight inside VASP's PAW spheres, and another division would give other shares.", "zero_of_the_shifts": "The blank only adds HfO₂ to HfO₂, which should shift nothing, yet its vacuum step lies 0.26 ± 0.05 V from that of the stack with no layer, for an unknown cause. So the zero of these shifts is unsure by about that much, and those from the blank were mostly more negative than the measured ones.", "threshold_shift_of_all_cells_V": {"mean": -0.617, "standard_error": 0.077, "cells": 128, "mean_from_the_stack_with_no_layer": -0.352}, "r2SCAN": {"vacuum_step_hafnia_less_silica_eV": -1.498, "slab_gap_eV": 4.486, "highest_filled_state_shares": {"O": 0.97, "Si": 0.01, "Hf": 0.0, "La": 0.01, "Gd": 0.02}, "lowest_empty_state_shares": {"O": 0.15, "Si": 0.0, "Hf": 0.83, "La": 0.01, "Gd": 0.01}, "threshold_shift_V": -0.446, "largest_force_left_eV_per_angstrom": 0.09, "dopants": {"Gd": {"effective_coordination_number": 5.63, "oxygen_bond_angstrom": 2.285, "share_of_its_oxygens_on_Si": 0.45, "share_of_its_oxygens_on_Hf": 0.4}, "La": {"effective_coordination_number": 5.59, "oxygen_bond_angstrom": 2.45, "share_of_its_oxygens_on_Si": 0.33, "share_of_its_oxygens_on_Hf": 0.61}}, "Si_O_Si_bridges": 43, "oxygens_on_one_Si": 10, "O_O_bonds": 0}, "structure_from_the_learned_potentials": {"cell_angstrom": [10.5, 10.5, 29.0], "elements": "O O O O O Si Si O Si Si Si Si O O O O O O Si O O O Si O Si Si O Si Si O O O O O O Si O O O O Si O O O O Si Si Si O O O Si Si Si O O O O O O O Si O O O Si O O Si Si O O Hf Hf O Hf Hf O Hf O O O O O Hf O O O O Hf O O Hf Hf Hf Hf Hf O Hf O O Hf Hf O O O O O O O O Hf O O Hf O Hf O O O O O Hf O O Hf O O O O O Hf O O O O Hf O Hf O O O Hf O O O O O O O O O La O O La O La Gd Gd La O Gd Gd", "tags": "11100010101011010011110001001100010111001110101101010011110111000111000021212112221112111112212111112221211122222222222121111112212221112112122211111111111111111111", "positions_angstrom": [[8.77, 10.167, 10.387], [0.267, 9.116, 8.975], [9.542, 8.093, 11.63], [3.056, 2.138, 5.138], [9.836, 2.84, 7.431], [6.588, 8.017, 8.388], [7.34, 5.091, 12.152], [6.633, 6.939, 7.183], [1.853, 9.154, 9.507], [5.746, 5.693, 6.695], [5.397, 2.686, 11.171], [9.728, 3.36, 5.876], [2.219, 10.097, 10.72], [3.061, 5.244, 12.218], [7.892, 8.933, 8.233], [1.168, 3.653, 11.204], [4.562, 0.267, 6.305], [6.863, 2.815, 7.371], [6.034, 7.704, 11.462], [9.28, 2.758, 11.879], [5.461, 1.324, 12.026], [6.335, 7.411, 9.898], [1.737, 2.535, 5.972], [1.404, 1.349, 7.048], [3.181, 6.99, 6.551], [2.035, 6.299, 9.075], [0.522, 5.616, 8.38], [4.098, 9.515, 7.172], [8.626, 9.393, 11.8], [5.898, 4.635, 16.112], [2.936, 9.624, 8.324], [5.341, 8.984, 8.061], [10.031, 4.957, 6.002], [6.991, 8.954, 11.923], [1.696, 6.51, 6.15], [0.246, 2.302, 11.226], [3.026, 9.6, 13.589], [2.778, 4.988, 9.672], [3.284, 7.019, 8.185], [5.412, 4.876, 8.057], [3.942, 8.274, 13.453], [0.292, 1.78, 9.654], [6.375, 3.937, 11.547], [1.871, 3.975, 6.74], [3.746, 2.991, 11.262], [6.883, 3.196, 5.776], [2.658, 4.209, 11.066], [2.048, 5.878, 13.316], [3.531, 8.483, 6.049], [0.705, 6.396, 12.594], [0.426, 2.668, 5.016], [9.629, 6.731, 12.499], [5.512, 3.273, 8.171], [0.095, 1.511, 8.003], [8.747, 5.648, 11.553], [5.634, 9.411, 20.31], [1.831, 7.563, 10.04], [7.856, 4.445, 13.567], [6.562, 4.777, 5.646], [5.202, 8.675, 14.43], [7.598, 2.006, 13.913], [9.228, 9.658, 8.9], [9.449, 0.382, 7.906], [4.343, 6.039, 5.971], [8.344, 2.953, 5.168], [8.724, 3.016, 13.394], [5.626, 2.556, 9.594], [4.531, 8.093, 11.919], [0.892, 5.282, 6.842], [4.426, 1.811, 5.929], [4.299, 2.592, 7.352], [5.72, 2.302, 5.081], [7.39, 1.75, 23.554], [2.147, 5.496, 18.628], [2.138, 0.606, 23.973], [0.35, 8.048, 19.845], [3.89, 1.756, 23.554], [4.005, 1.287, 18.082], [8.997, 0.065, 18.434], [2.134, 5.86, 23.981], [0.387, 3.009, 21.975], [9.138, 8.299, 23.923], [9.085, 6.874, 20.078], [0.337, 9.6, 18.453], [3.852, 2.709, 19.777], [5.642, 0.606, 23.977], [7.527, 3.963, 18.358], [2.11, 6.937, 20.139], [5.998, 0.713, 15.748], [0.366, 2.898, 19.898], [3.808, 6.595, 18.299], [0.385, 5.535, 22.167], [3.885, 7.01, 23.551], [2.276, 10.479, 18.438], [9.138, 9.667, 22.445], [3.918, 7.941, 19.832], [7.387, 7.974, 19.817], [5.631, 4.043, 20.276], [9.12, 5.431, 18.584], [0.353, 6.615, 18.346], [9.135, 5.858, 23.984], [0.387, 1.752, 23.554], [5.639, 9.671, 22.448], [9.142, 4.157, 20.334], [5.637, 5.862, 23.981], [2.24, 9.422, 20.235], [7.236, 1.373, 18.311], [1.947, 1.651, 19.581], [7.39, 0.284, 22.156], [5.637, 3.048, 23.928], [9.138, 3.044, 23.937], [2.137, 9.673, 22.445], [2.134, 8.301, 23.917], [0.386, 8.261, 21.964], [7.388, 7.007, 23.553], [0.386, 0.288, 22.159], [9.137, 4.417, 22.462], [7.397, 3.007, 21.975], [5.634, 8.302, 23.923], [3.384, 1.616, 14.431], [3.888, 8.262, 21.965], [5.695, 6.9, 20.036], [0.455, 4.288, 15.979], [7.326, 9.348, 18.27], [0.909, 1.382, 12.38], [7.345, 2.737, 19.903], [4.022, 9.3, 18.21], [7.392, 8.256, 21.967], [3.886, 5.534, 22.168], [1.402, 2.595, 16.187], [3.891, 0.288, 22.161], [5.637, 4.422, 22.459], [2.139, 3.047, 23.929], [2.067, 5.252, 16.637], [9.305, 1.63, 19.705], [5.559, 1.564, 20.126], [0.386, 7.009, 23.551], [0.278, 4.035, 18.245], [5.638, 0.122, 18.695], [9.136, 0.601, 23.975], [9.063, 9.396, 20.294], [7.389, 5.534, 22.167], [2.134, 4.42, 22.458], [3.889, 3.01, 21.972], [7.5, 6.639, 18.014], [6.387, 6.39, 12.381], [9.316, 0.853, 16.62], [3.776, 3.962, 18.245], [9.104, 5.063, 16.443], [8.966, 6.908, 13.947], [9.828, 3.048, 14.57], [2.132, 4.135, 20.296], [7.42, 6.329, 15.502], [3.028, 7.021, 13.959], [8.763, 10.225, 13.148], [3.571, 3.582, 15.756], [1.992, 10.331, 16.467], [0.523, 0.875, 14.964], [5.627, 5.329, 18.43], [3.026, 0.827, 12.236], [7.488, 2.533, 16.282], [1.658, 4.683, 14.304], [3.963, 10.372, 15.601], [6.629, 0.136, 13.647]]}, "structure_after_r2SCAN": {"cell_angstrom": [10.5, 10.5, 29.0], "elements": "O O O O O Si Si O Si Si Si Si O O O O O O Si O O O Si O Si Si O Si Si O O O O O O Si O O O O Si O O O O Si Si Si O O O Si Si Si O O O O O O O Si O O O Si O O Si Si O O Hf Hf O Hf Hf O Hf O O O O O Hf O O O O Hf O O Hf Hf Hf Hf Hf O Hf O O Hf Hf O O O O O O O O Hf O O Hf O Hf O O O O O Hf O O Hf O O O O O Hf O O O O Hf O Hf O O O Hf O O O O O O O O O La O O La O La Gd Gd La O Gd Gd", "tags": "11100010101011010011110001001100010111001110101101010011110111000111000021212112221112111112212111112221211122222222222121111112212221112112122211111111111111111111", "positions_angstrom": [[8.793, 10.149, 10.379], [0.26, 9.063, 8.917], [9.582, 8.084, 11.612], [3.056, 2.138, 5.138], [9.836, 2.84, 7.431], [6.588, 8.017, 8.388], [7.329, 5.056, 12.07], [6.633, 6.939, 7.183], [1.832, 9.118, 9.48], [5.746, 5.693, 6.695], [5.379, 2.646, 11.135], [9.728, 3.36, 5.876], [2.152, 10.06, 10.702], [3.024, 5.225, 12.154], [7.892, 8.933, 8.233], [1.161, 3.612, 11.18], [4.562, 0.267, 6.305], [6.863, 2.815, 7.371], [6.044, 7.659, 11.432], [9.232, 2.743, 11.787], [5.426, 1.285, 11.993], [6.347, 7.373, 9.874], [1.737, 2.535, 5.972], [1.404, 1.349, 7.048], [3.181, 6.99, 6.551], [2.034, 6.281, 9.065], [0.522, 5.616, 8.38], [4.098, 9.515, 7.172], [8.644, 9.369, 11.786], [5.725, 4.528, 15.97], [2.936, 9.624, 8.324], [5.341, 8.984, 8.061], [10.031, 4.957, 6.002], [7.013, 8.896, 11.895], [1.696, 6.51, 6.15], [0.218, 2.277, 11.194], [3.105, 9.488, 13.527], [2.771, 4.945, 9.617], [3.284, 7.019, 8.185], [5.412, 4.876, 8.057], [3.96, 8.12, 13.422], [0.303, 1.761, 9.633], [6.362, 3.9, 11.48], [1.871, 3.975, 6.74], [3.739, 2.968, 11.221], [6.883, 3.196, 5.776], [2.644, 4.173, 11.013], [2.006, 5.77, 13.292], [3.531, 8.483, 6.049], [0.646, 6.314, 12.617], [0.426, 2.668, 5.016], [9.591, 6.703, 12.459], [5.512, 3.273, 8.171], [0.095, 1.511, 8.003], [8.725, 5.642, 11.475], [5.404, 9.383, 20.146], [1.824, 7.532, 10.04], [7.827, 4.407, 13.483], [6.562, 4.777, 5.646], [5.216, 8.415, 14.438], [7.51, 1.97, 13.796], [9.233, 9.643, 8.881], [9.449, 0.382, 7.906], [4.343, 6.039, 5.971], [8.344, 2.953, 5.168], [8.656, 2.968, 13.296], [5.614, 2.506, 9.564], [4.534, 8.019, 11.876], [0.892, 5.282, 6.842], [4.426, 1.811, 5.929], [4.299, 2.592, 7.352], [5.72, 2.302, 5.081], [7.16, 1.684, 23.375], [1.926, 5.479, 18.491], [1.907, 0.54, 23.795], [0.119, 8.005, 19.682], [3.659, 1.691, 23.375], [3.781, 1.272, 17.941], [8.775, 0.039, 18.296], [1.904, 5.794, 23.803], [0.157, 2.944, 21.796], [8.907, 8.234, 23.744], [8.858, 6.838, 19.908], [0.115, 9.584, 18.342], [3.624, 2.669, 19.63], [5.412, 0.54, 23.798], [7.34, 3.944, 18.222], [1.879, 6.918, 19.984], [5.832, 0.688, 15.686], [0.149, 2.872, 19.742], [3.566, 6.593, 18.159], [0.155, 5.469, 21.988], [3.655, 6.944, 23.373], [2.043, 10.455, 18.313], [8.908, 9.602, 22.266], [3.694, 7.925, 19.669], [7.172, 7.945, 19.646], [5.413, 3.999, 20.113], [8.916, 5.402, 18.42], [0.137, 6.59, 18.196], [8.905, 5.792, 23.806], [0.156, 1.687, 23.376], [5.408, 9.605, 22.27], [8.933, 4.122, 20.173], [5.407, 5.796, 23.802], [2.033, 9.39, 20.075], [7.033, 1.353, 18.19], [1.719, 1.63, 19.422], [7.16, 0.219, 21.978], [5.406, 2.982, 23.75], [8.908, 2.979, 23.758], [1.906, 9.608, 22.266], [1.904, 8.235, 23.738], [0.156, 8.195, 21.786], [7.158, 6.941, 23.375], [0.156, 0.222, 21.98], [8.907, 4.351, 22.283], [7.166, 2.942, 21.797], [5.403, 8.236, 23.744], [3.186, 1.467, 14.42], [3.658, 8.196, 21.786], [5.477, 6.894, 19.859], [0.306, 4.218, 15.883], [7.1, 9.341, 18.128], [0.837, 1.336, 12.35], [7.132, 2.713, 19.747], [3.812, 9.296, 18.052], [7.162, 8.191, 21.788], [3.656, 5.468, 21.99], [1.219, 2.524, 16.168], [3.66, 0.222, 21.982], [5.407, 4.356, 22.28], [1.909, 2.982, 23.75], [1.872, 5.23, 16.515], [9.108, 1.607, 19.531], [5.336, 1.54, 19.972], [0.155, 6.943, 23.372], [0.075, 4.02, 18.103], [5.431, 0.114, 18.556], [8.906, 0.535, 23.796], [8.823, 9.351, 20.132], [7.159, 5.468, 21.989], [1.904, 4.355, 22.279], [3.659, 2.944, 21.793], [7.312, 6.628, 17.84], [6.371, 6.336, 12.342], [9.116, 0.806, 16.495], [3.542, 3.944, 18.13], [8.928, 4.99, 16.303], [8.847, 6.913, 13.863], [9.747, 2.992, 14.473], [1.9, 4.101, 20.146], [7.218, 6.305, 15.343], [2.975, 6.926, 13.93], [8.752, 10.193, 13.149], [3.409, 3.4, 15.728], [1.784, 10.23, 16.362], [0.373, 0.789, 14.865], [5.408, 5.312, 18.258], [2.995, 0.782, 12.224], [7.351, 2.559, 16.172], [1.619, 4.524, 14.219], [3.83, 10.183, 15.596], [6.553, 0.075, 13.627]]}, "run_times": ["melt and quench of 2 cells with the learned potential PET-MAD, 64 runs (164 atoms): 2,233 to 5,214 s each on 4 vCPUs (AMD EPYC, Intel Xeon).", "r²SCAN relaxation in VASP, 128 runs (164 atoms): 1,324 to 6,794 s each on 16 vCPUs (AMD EPYC, Intel Xeon).", "HSE06 single point in VASP, 4 runs (164 atoms): 1,535 to 2,508 s each on 16 vCPUs (AMD EPYC)."]}